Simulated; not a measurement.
{"formula": "NdPd3S4", "space_group": "Pm-3n", "property": "relaxed structure and formation energy", "method": {"name": "r²SCAN", "program": "our DFT code", "known_error": "On compounds of trivalent lanthanides with 4f in the core in our tests, it missed measured volumes by 1.5% and five formation enthalpies by 0.1 eV per atom on average. Its competing phases and elements may have used any of our builds. Put on one zero, their energies agreed within 0.13 meV per atom in nine of ten, but about one magnetic run in fifty ended in another state."}, "notes": ["A learned potential took the relaxation's first steps, and DFT finished it. No distortion of lower symmetry was looked for, except any that an order of spins or orbitals brings, so the crystal may be unstable against one.", "The hull is built from a list of measured and predicted phases of these elements, in the same method. Most of those were relaxed by a learned potential and then loosely by DFT, which in a few left the potential's cell as it was.", "The states at the Fermi level are averaged over about 0.1 eV.", "Our list of phases has no other structure of this formula, so none was compared.", "Nd is calculated as trivalent, with its 4f electrons held in the core, so their moment and levels are left out. Its PAW file is pslibrary's, regenerated with an added f projector that was set by agreement with VASP.", "Holding 4f in the core leaves false steps in formation energy from one lanthanide to the next. The energy above the hull mostly cancels these steps. A frozen 4f shell overstates the lanthanides' contraction."], "values": {"formation_energy_eV_per_atom": -1.069, "energy_above_hull_meV_per_atom": 0, "band_gap_eV": 0.0, "states_at_fermi_level_per_eV_per_atom": 0.43, "unenhanced_sommerfeld_coefficient_mJ_per_K2_per_mol_of_atoms": 1.02, "density_g_per_cm3": 6.43, "volume_Å3_per_atom": 19.09, "magnetic_order_without_4f_moments": "none", "dimensions_of_bonding": 3, "is_polar": false, "nearest_neighbours_Å": {"Pd–S": 2.38, "Nd–S": 2.92}, "neighbours": {"Nd": "8 S at 2.92 Å [NdS₈ cube]", "Pd": "4 S at 2.38 Å [PdS₄ square]", "S": "3 Pd at 2.38 Å and 2 Nd at 2.92 Å"}, "shortest_distances_of_other_pairs_Å": {"Pd–Pd": 3.37, "Nd–Pd": 3.77}, "lowest_mixture_of_other_formulas": [{"formula": "PdS", "space_group": "P4_2/m", "share_of_atoms": 0.528, "formation_energy_eV_per_atom": -0.467, "structure_is_from": "the Materials Project"}, {"formula": "Nd2S3", "space_group": "Pnma", "share_of_atoms": 0.312, "formation_energy_eV_per_atom": -2.39, "structure_is_from": "the Materials Project"}, {"formula": "Pd16S7", "space_group": "I-43m", "share_of_atoms": 0.16, "formation_energy_eV_per_atom": -0.315, "structure_is_from": "the Materials Project"}], "energy_above_that_mixture_meV_per_atom": -25}, "structure": {"cell": {"a": 6.735}, "sites": [["Nd", "2a", 0, 0, 0], ["Pd", "6c", 0.25, 0, 0.5], ["S", "8e", 0.25, 0.25, 0.25]], "relaxed_in": "r²SCAN", "before_relaxation": {"source": "a calculated one from the Materials Project", "space_group": "Pm-3n", "cell": {"a": 6.733}, "sites": [["Nd", "2a", 0, 0, 0], ["Pd", "6c", 0.25, 0, 0.5], ["S", "8e", 0.25, 0.25, 0.25]]}}, "measured": ["The measured magnetic order is antiferromagnetic, down to 0.4 K, from heat capacity and magnetic susceptibility (Abe et al., Physical Review Letters, 1999). The calculation holds the 4f electrons of Nd in the core, and so leaves out their moments.", "The measured Néel temperature is 2 K, from heat capacity and magnetic susceptibility (Abe et al., Physical Review Letters, 1999). The calculation holds the 4f electrons of Nd in the core, and so leaves out their moments.", "The measured effective moment of the f ion is 3.78 μB, from the magnetic susceptibility, on a polycrystal (Abe et al., Physical Review Letters, 1999).", "A real order can be non-collinear, or repeat over a longer distance than any of the few arrangements that are calculated."], "notes_on_the_results": {"notes": ["Through its 8 S, Nd shares edges with 12 Pd, and corners with 8 Nd. Through its 4 S, Pd shares edges with 4 Nd, and corners with 8 Pd (Pd–S–Pd 120°).", "The formation energy is relative to double hcp Nd, fcc Pd (ferromagnetic in r²SCAN, unlike the real metal; the moments lower that metal by about 10 meV per Pd atom) and orthorhombic S₈.", "The relaxed crystal is itself among the listed phases, one from the Materials Project, and the Materials Project or the COD lists a sample in its space group.", "No lower state came from starting with parallel spins. The first, coarse run had moments, which died in the relaxation."]}, "run_times": {"relaxation_and_ground_state": ["Our DFT code, r²SCAN single point, 5 runs (16 atoms): from 8 s (108 k-points, light settings) to 18 s (500 k-points) on 4 vCPUs (AMD EPYC), summing to 62 s.", "Our DFT code, r²SCAN relaxation, 2 runs (16 atoms, 128 k-points, spin-polarised, 4 steps): 11 s each on 16 vCPUs (AMD EPYC).", "Our DFT code, r²SCAN single point with band energies (16 atoms, 128 k-points, bands at 48 k-points): 8 s on 16 vCPUs (AMD EPYC).", "Together these used 12 vCPU-minutes."]}}